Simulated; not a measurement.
{"formula": "La3Pd4Zn7", "space_group": "C2/m", "property": "Bader charges", "method": {"name": "r²SCAN, with Bader's analysis of the density", "program": "our DFT code", "known_error": "In our tests on over 100 crystals, our DFT code's and VASP's mean charges of an element differed by 0.01 e in the median, and by about 0.3 e at most, in perchlorates, where our DFT code's match a calculation with all the electrons."}, "notes": ["Sites are numbered by element in the order of the structure's list, and are given only where an element's atoms differ by 0.05 e or more.", "A Bader charge is not an oxidation state: in a salt it's usually smaller, and in an alloy it also counts how the atoms share the space.", "Our own script averages the atoms' charges, and gives any maximum of the density on a bond between two like atoms of a non-metal or metalloid to those atoms.", "Electrons between the atoms, as in an electride, count as an atom's unless the density has a maximum there."], "structure": {"cell": {"a": 15.576, "b": 4.424, "c": 9.349, "beta": 123.7}, "sites": [["La", "2a", 0, 0, 0], ["La", "4i", 0.3016, 0, 0.3008], ["Pd", "4i", 0.1132, 0, 0.8335], ["Pd", "4i", 0.3343, 0, 0.7054], ["Zn", "2c", 0, 0, 0.5], ["Zn", "4i", 0.1316, 0, 0.4113], ["Zn", "4i", 0.3241, 0, 0.9821], ["Zn", "4i", 0.4972, 0, 0.7017]], "relaxed_in": "r²SCAN", "starting_structure": "a calculated one from the Alexandria database"}, "values": {"mean_charges_e": {"La": 1.49, "Pd": -1.0, "Zn": -0.06}, "charges_of_unlike_sites_e": {"La1": 1.55, "La2": 1.46, "Pd1": -0.95, "Pd2": -1.05, "Zn1": -0.17, "Zn2": -0.09, "Zn3": -0.04, "Zn4": -0.01}, "mean_basin_volumes_Å3": {"La": 21.6, "Pd": 22.3, "Zn": 16.3}}, "ground_state": {"method": "r²SCAN", "program": "our DFT code", "energy_above_hull_meV_per_atom": 19, "magnetic_order": "none"}, "run_times": {"this_property": ["Our DFT code, r²SCAN single point with Bader charges (14 atoms, 400 k-points): 31 s on 16 vCPUs (AMD EPYC)."]}}